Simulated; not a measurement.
{"formula": "ZrPt", "space_group": "Cmcm", "property": "relaxed structure and ground state", "method": {"name": "vdW-DF3-opt2", "program": "VASP 6.6.1", "in_general": "The crystal is relaxed with density functional theory in VASP, a plane-wave PAW code, using vdW-DF3-opt2, a nonlocal van der Waals functional, with spin. DFT starts from a learned potential's guess (PET-MAD or PET-OMat) where that lies near the starting structure, and from the starting structure too where the guess goes far. A few collinear magnetic orders are tried wherever a moment survives, and the relaxation keeps the starting symmetry unless such an order lowers it. All this is at 0 K, for perfectly ordered crystals, without zero-point energy, spin–orbit coupling or a Hubbard U. VASP gives the energies, forces and stresses, and our own optimiser moves the atoms and the cell, with the stress corrected for the finite cutoff."}, "values": {"volume_Å3_per_atom": 19.0, "density_g_per_cm3": 12.51, "formation_energy_eV_per_atom": -1.126, "band_gap_eV": 0.0, "magnetic_order": "none"}, "structure": {"cell": {"a": 3.425, "b": 10.354, "c": 4.286}, "sites": [["Zr", "4c", 0, 0.1414, 0.25], ["Pt", "4c", 0, 0.4077, 0.25]], "relaxed_in": "vdW-DF3-opt2", "starting_structure": "a calculated one from the Materials Project", "before_relaxation": {"space_group": "Cmcm", "cell": {"a": 3.433, "b": 10.407, "c": 4.282}, "sites": [["Zr", "4c", 0, 0.1413, 0.25], ["Pt", "4c", 0, 0.4077, 0.25]]}}, "notes_on_the_results": {"notes": ["Relaxed ZrPt: space group Cmcm, 4 atoms in the primitive cell, 19.00 Å³ per atom, 12.51 g/cm³", "Neighbours: Zr has 7 Pt (1 at 2.76, 4 at 2.79 and 2 at 2.97 Å) and 8 Zr (2 at 3.43, 4 at 3.55 and 2 at 3.63 Å). Pt has 7 Zr (1 at 2.76, 4 at 2.79 and 2 at 2.97 Å) and 2 Pt at 2.87 Å.", "Formation energy: −1.126 eV per atom, from hcp Zr (space group P6_3/mmc) and fcc Pt (space group Fm-3m).", "Magnetism: no moments. No lower state came from starting with parallel spins.", "Band gap (vdW-DF3-opt2): none, so it is a metal. The density of states at the Fermi level, averaged over about 0.1 eV, is 0.40 per eV per atom."]}, "run_times": {"this_calculation": ["VASP, vdW-DF3-opt2 single point, 3 runs (4 atoms, light settings): from 27 s (270 k-points) to 56 s (270 k-points, spin-polarised) on 16 vCPUs, summing to 2.0 min.", "The learned potential PET-OMat, finite-difference Hessian to precondition DFT's relaxation, 2 runs (4 atoms): 10 s each on 4 vCPUs (AMD EPYC).", "VASP, vdW-DF3-opt2 relaxation, 2 runs (4 atoms): 80 s (240 k-points, 3 steps) and 5.1 min (1,536 k-points, 4 steps) on 16 vCPUs.", "VASP, vdW-DF3-opt2 single point with band energies (4 atoms, 576 k-points, bands at 262 k-points): 91 s on 16 vCPUs (Intel Xeon).", "Together these used 2.7 vCPU-hours."]}}